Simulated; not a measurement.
{"formula": "Sr6ScGa(BO3)6", "space_group": "R-3", "property": "surface energy and band edges", "of": {"face": "(1 1 -2 0)", "termination": "SrO, with Sr at 0.75 Å beneath it as cut"}, "method": {"name": "r²SCAN on a slab, with HSE06 for the band edges that are marked so", "program": "dft", "known_error": "In our tests on ten faces, ionisation energies were on average 0.4 eV off in HSE06 and 0.8 in r²SCAN, and up to 1.1 and 1.7 too low (MgO), and seven faces' affinities 0.3 and 0.4 eV off on average, and up to 0.9 and 1.2; the surface energy is untested."}, "notes": ["The band edges are the crystal's own, and leave out the face's states in the gap.", "The cut isn't flat, but goes round some atoms.", "The cut breaks 28.5 Sr–O (2.53 to 2.79 Å) bonds per nm², for the two new faces together.", "The slab is bare and stoichiometric. A learned potential (PET-OMat) chose its cut and starting positions, from which r²SCAN relaxed it, with its middle held. A reconstruction may have been missed.", "The remaining notes are on the crystal's structure and ground state.", "The gap in r²SCAN is typically 20 to 30% too narrow, by our tests."], "caution": "Some of these results are doubtful; see the notes after them.", "structure": {"cell": {"a": 12.069, "c": 9.051}, "sites": [["Sr", "18f", 0.0404, 0.4721, 0.3053], ["Sc", "3a", 0, 0, 0], ["Ga", "3b", 0, 0, 0.5], ["B", "18f", 0.0559, 0.1883, 0.2367], ["O", "18f", 0.0091, 0.264, 0.188], ["O", "18f", 0.0292, 0.8766, 0.1428], ["O", "18f", 0.0463, 0.157, 0.3853]], "relaxed_in": "r²SCAN", "starting_structure": "a calculated one from the Materials Cloud three-dimensional crystals database, as copied in the data set Massive Atomic Diversity", "slab": {"atoms": 96, "thickness_A": 18.1, "surface_cell": {"a": 7.59, "b": 9.05, "gamma": 66.6}}}, "values": {"surface_energy_J_per_m2": 1.04, "ionisation_energy_eV": 4.31, "electron_affinity_eV": -1.04, "ionisation_energy_hse06_eV": 5.11, "electron_affinity_hse06_eV": -1.62, "filled_surface_states_above_valence_top_eV": 0.42, "tensile_surface_stress_averaged_over_directions_N_per_m": 0.6, "outer_atoms_move_out_from_slab_middle_A": {"Sr": -0.21, "O": 0.01}}, "ground_state": {"method": "r²SCAN", "program": "dft", "energy_above_hull_meV_per_atom": 0, "magnetic_order": "none"}, "notes_on_the_results": {"notes": ["Relaxing moves Sr atoms by up to 1.2 Å, so the values are of a face that has rearranged, and may no longer end as it was cut.", "The slab's lowest empty level lies 1.6 eV below the crystal's conduction band. It isn't counted as a state of the face, since it is bound by under 0.7 eV, if at all, and so probably spreads into the vacuum."]}, "run_times": {"this_property": ["The learned potential PET-OMat, first guess at the structure, which DFT may not use (32 atoms): 11 s on 4 vCPUs (AMD EPYC).", "The learned potential PET-OMat, screening and relaxations of candidate slabs, 5 runs: from 13 s (at most 128 atoms) to 16 min (at most 128 atoms, 12 faces) on 16 vCPUs (AMD EPYC), summing to 38 min.", "r²SCAN single point, 16 runs: from 11 s (32 atoms, 128 k-points) to 7.4 min (160 atoms, 36 k-points, cell with vacuum) on 16 vCPUs (AMD EPYC), summing to 24 min.", "r²SCAN single point, 3 runs (32 atoms): from 14 s (54 k-points) to 19 s (36 k-points) on 4 vCPUs (AMD EPYC), summing to 48 s.", "r²SCAN relaxation in a fixed cell, 8 runs (cell with vacuum): from 25 s (64 atoms, 6 k-points, 6 steps) to 4.2 min (256 atoms, 3 k-points, 8 steps) on 16 vCPUs (AMD EPYC), summing to 16 min.", "r²SCAN single point with band energies, 4 runs (cell with vacuum): from 75 s (96 atoms, 9 k-points, bands at 17 k-points) to 6.1 min (256 atoms, 3 k-points, bands at 11 k-points) on 16 vCPUs (AMD EPYC), summing to 19 min.", "r²SCAN single point with band energies (32 atoms, 3×3×3 k-mesh, bands at 1 k-point): 10 s on 4 vCPUs (AMD EPYC).", "HSE06 single point with band energies (32 atoms, 3×3×3 k-mesh, bands at 2 k-points): 29 s on 16 vCPUs (AMD EPYC).", "HSE06 single point, 4 runs (cell with vacuum): from 72 s (64 atoms, 4 k-points) to 4.5 min (160 atoms, 2 k-points) on 16 vCPUs (AMD EPYC), summing to 12 min.", "Together these used 29 vCPU-hours.", "These runs were for 4 cuts of its faces together."]}}